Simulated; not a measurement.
{"formula": "Li2SrSiTe4", "space_group": "I-42m", "property": "spin–orbit splittings at the band edges", "method": {"name": "r²SCAN with spin–orbit coupling", "program": "dft", "known_error": "In our tests on 11 semiconductors with no atom heavier than tellurium, r²SCAN's split-off energies were typically 5% under the measured ones (in Carrier and Wei, arXiv:cond-mat/0403409), while its gaps are usually too narrow, and its spin splittings have had only one test against measurement (Sakano et al., arXiv:1205.3005)."}, "notes": ["The bands, and so the gap, were made self-consistent with spin–orbit coupling, with no atom moved.", "Coordinates of k are in the reciprocal axes of the conventional cell.", "The remaining notes are on the crystal's structure and ground state.", "Without spin–orbit coupling, a narrow gap in r²SCAN+rVV10 of a compound of Sb, Te, Hg or Tl can be too wide as well as too narrow."], "values": {"r²SCAN_gap_without_the_coupling_eV": 0.92, "r²SCAN_gap_with_the_coupling_eV": 0.9, "valence_top_at": "zone-boundary point k = (0, 0, 1)", "conduction_bottom_at": "zone-boundary point k = (0, 0, 1)", "valence_spin_splitting_meV": 0, "valence_spin_splitting_coefficient_α_eV_Å": 0.1, "conduction_spin_splitting_meV": 0, "conduction_spin_splitting_coefficient_α_eV_Å": 0.05}, "structure": {"cell": {"a": 7.452, "c": 8.541}, "sites": [["Li", "4d", 0, 0.5, 0.25], ["Sr", "2a", 0, 0, 0], ["Si", "2b", 0, 0, 0.5], ["Te", "8i", 0.1967, 0.1967, 0.3342]], "relaxed_in": "r²SCAN+rVV10", "starting_structure": "a calculated one, made by putting other elements into a structure from the Materials Project or the Crystallography Open Database and relaxing it with the learned potential PET-OMat"}, "ground_state": {"method": "r²SCAN+rVV10", "program": "dft", "energy_above_hull_meV_per_atom": 0, "magnetic_order": "none"}, "notes_on_the_results": {"notes": ["Without the coupling, the valence edge at the zone-boundary point k = (0, 0, 1) has three levels within 512 meV. With it, the second pair of levels there lies 432 meV lower than the first, and the third 796 meV lower. The closest fit to one threefold level has a split-off energy of 456 meV. That doesn't count as a value, since levels so far apart may be unrelated, and fit by chance.", "Without the coupling, the conduction edge isn't a threefold level that lies clear of the other bands, so it gets no split-off energy.", "Spins at the valence edge: the band's two branches lie within 1 meV of each other. Near the zone-boundary point k = (0, 0, 1) they part by 2αk, with a linear coefficient α of 0.10 eV Å across [0 0 1] and next to nothing along it. The spins turn the opposite way to k as k goes round the point, in Dresselhaus's pattern. Their component along any one axis makes up at most 50% of their squared length, with each direction of k weighted by its splitting squared. Rashba's pattern makes up 0% of the spins' squared length, with the same weights.", "Spins at the conduction edge: the band's two branches lie within 1 meV of each other. Near the zone-boundary point k = (0, 0, 1) they part by 2αk, with a linear coefficient α of 0.05 eV Å across [0 0 1] and next to nothing along it. The spins turn the opposite way to k as k goes round the point, in Dresselhaus's pattern. Their component along any one axis makes up at most 50% of their squared length, with each direction of k weighted by its splitting squared. Rashba's pattern makes up 0% of the spins' squared length, with the same weights."]}, "run_times": {"this_property": ["r²SCAN single point, 2 runs (8 atoms): 7 s (45 k-points) and 30 s (192 k-points) on 4 vCPUs (Intel Xeon).", "r²SCAN single point with band energies, 2 runs (8 atoms, 5×5×5 k-mesh): 11 s (bands at 3 k-points) and 50 s (bands at 59 k-points) on 4 vCPUs (Intel Xeon).", "r²SCAN+SOC single point with band energies (8 atoms, 4×4×4 k-mesh, with a search for the band edges over many further k-points): 29 s on 16 vCPUs (Intel Xeon).", "Together these used 14 vCPU-minutes."]}}